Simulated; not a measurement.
{"formula": "C2H9NO6P2", "space_group": "P-1", "property": "Seebeck coefficient against doping and temperature", "of": {"carriers": "holes"}, "method": {"name": "Boltzmann equation at a constant relaxation time, on r²SCAN's bands with spin–orbit coupling and without rVV10", "program": "The DFT code and BoltzTraP2 26.3.1", "known_error": "In our only tests with gaps over 1 eV in r²SCAN, on three oxides and TiCoSb, whose gaps reach 2.2 eV, it fell short of all 14 measured coefficients, typically by a third. Our checks add no k-points between the lines that a note describes, so a value can occasionally be off by several times what they show, above all where many bands cross near an edge, as in a supercell."}, "notes": ["Each mass is that of one parabolic band with as many holes and the same conductivity or Seebeck coefficient.", "The values without an axis are for grains of all orientations side by side. In so low a symmetry the axes are the conductivity's principal ones, which are found anew at each doping and temperature.", "While one sign of carrier conducts, the coefficient depends on how the relaxation time changes with energy, and not on its length. The second set of values has scattering in proportion to the density of states, which in doped crystals missed measurements by more, nearly always falling short, and sometimes had the wrong sign.", "The highest power factor is sought among the dopings of 10¹⁷ to 10²¹ per cm³ that give the coefficient the carriers' own sign, and leave the Fermi level within 0.5 eV of the gap.", "Doping only moves the Fermi level in the static crystal's bands, which is crude at 10²¹ per cm³. Phonon drag and polarons are left out, and whether the crystal can be so doped or so heated isn't calculated.", "The remaining notes are on the crystal's structure and ground state.", "The gap in r²SCAN+rVV10 is typically 20 to 30% too narrow, by our tests."], "values": {"net_doping_per_cm3": [1e+18, 1e+19, 1e+20, 1e+21], "seebeck_coefficient_microvolt_per_K": {"300 K": [673, 475, 279, 102], "600 K": [745, 546, 349, 155], "900 K": [783, 584, 386, 190]}, "seebeck_coefficient_with_scattering_by_density_of_states_microvolt_per_K": {"300 K": [630, 431, 235, 60], "600 K": [703, 504, 307, 115], "900 K": [748, 550, 352, 157]}, "seebeck_coefficient_by_axis_microvolt_per_K": {"best conducting": {"300 K": [666, 468, 273, 97], "600 K": [738, 540, 342, 148], "900 K": [773, 575, 377, 179]}, "second": {"300 K": [673, 475, 280, 108], "600 K": [752, 553, 356, 163], "900 K": [793, 594, 396, 201]}, "third": {"300 K": [714, 516, 317, 113], "600 K": [766, 567, 369, 172], "900 K": [808, 609, 411, 216]}}, "conductivity_over_relaxation_time_1e18_per_ohm_m_s": {"300 K": [0.0082, 0.082, 0.81, 7.0], "600 K": [0.0059, 0.059, 0.58, 5.0], "900 K": [0.0043, 0.043, 0.43, 3.8]}, "conductivity_over_relaxation_time_by_axis_1e18_per_ohm_m_s": {"best conducting": {"300 K": [0.017, 0.17, 1.6, 13], "600 K": [0.011, 0.11, 1.1, 9.4], "900 K": [0.008, 0.08, 0.79, 6.9]}, "second": {"300 K": [0.0057, 0.056, 0.55, 4.8], "600 K": [0.0042, 0.042, 0.41, 3.6], "900 K": [0.0032, 0.032, 0.31, 2.8]}, "third": {"300 K": [0.0025, 0.025, 0.26, 2.7], "600 K": [0.0023, 0.023, 0.22, 2.1], "900 K": [0.0018, 0.018, 0.18, 1.7]}}, "fermi_level_below_the_valence_band_top_eV": {"300 K": [-0.14, -0.08, -0.02, 0.07], "600 K": [-0.34, -0.23, -0.1, 0.03], "900 K": [-0.57, -0.39, -0.21, -0.02]}, "conductivity_mass_in_electron_masses": {"300 K": [3.4, 3.4, 3.5, 4.0], "600 K": [4.8, 4.8, 4.8, 5.6], "900 K": [6.5, 6.5, 6.6, 7.4]}, "seebeck_mass_in_electron_masses": {"300 K": [4.0, 4.0, 4.0, 3.7], "600 K": [3.5, 3.5, 3.5, 3.2], "900 K": [3.1, 3.1, 3.1, 2.9]}, "highest_power_factor_over_relaxation_time_1e10_W_per_m_K2_s": {"300 K": 8.7, "600 K": 13, "900 K": 14}, "doping_at_that_power_factor_per_cm3": {"300 K": 4e+20, "600 K": 7e+20, "900 K": 1e+21}, "seebeck_coefficient_at_that_power_factor_microvolt_per_K": {"300 K": 163, "600 K": 187, "900 K": 193}, "gap_of_these_bands_eV": 6.45}, "structure": {"cell": {"a": 5.51, "b": 5.865, "c": 11.196, "alpha": 83.16, "beta": 82.23, "gamma": 76.93}, "sites": [["C", "2i", 0.1104, 0.8265, 0.6396], ["C", "2i", 0.2004, 0.6448, 0.7425], ["H", "1a", 0, 0, 0], ["H", "1e", 0.5, 0.5, 0], ["H", "2i", 0.0352, 0.3953, 0.8621], ["H", "2i", 0.0524, 0.0443, 0.3267], ["H", "2i", 0.0585, 0.7421, 0.5678], ["H", "2i", 0.0633, 0.5517, 0.2752], ["H", "2i", 0.1695, 0.3561, 0.1774], ["H", "2i", 0.2585, 0.9181, 0.6023], ["H", "2i", 0.338, 0.3536, 0.5138], ["H", "2i", 0.4543, 0.9288, 0.1956], ["P", "2i", 0.2852, 0.7785, 0.8684], ["P", "2i", 0.4631, 0.4199, 0.6812], ["O", "2i", 0.075, 0.9924, 0.8942], ["O", "2i", 0.2933, 0.5894, 0.9749], ["O", "2i", 0.3391, 0.2846, 0.6029], ["O", "2i", 0.3368, 0.4668, 0.3889], ["O", "2i", 0.4427, 0.7457, 0.2108], ["O", "2i", 0.4624, 0.1579, 0.1742], ["N", "2i", 0.0091, 0.4772, 0.2073]], "relaxed_in": "r²SCAN+rVV10", "starting_structure": "a measured one from the Crystallography Open Database"}, "ground_state": {"method": "r²SCAN+rVV10", "program": "dft", "energy_above_hull_meV_per_atom": 76, "magnetic_order": "none"}, "notes_on_the_results": {"notes": ["The bands have a gap of 6.45 eV, against a gap of 6.45 eV without spin–orbit coupling. Without spin–orbit coupling the ground state has a narrower gap, of 6.35 eV, but these bands' own was kept.", "Within 0.3 eV of their top, the valence bands have maxima at the zone-boundary point k = (0, 0.5, 0.5) (one valley), at the zone-boundary point k = (0, 0.5, 0) (one valley, 0.05 eV lower) and at a point near k = (−0.01, 0.15, 0.42) (2 valleys, 0.22 eV lower). Here k is in the reciprocal axes of the conventional cell. Valleys with a barrier of under 15 meV between them count as one. Where two bands cross, the interpolation can make the crossing look like a valley.", "The sums count the calculated bands' states within 1.2 eV of the band edges, with BoltzTraP2's limit on the Fermi function's argument (fd._FD_XMAX) set to 60. For the second set, our script finds the mean squared velocity at each energy in bins of 0.005 meV, on up to eight randomly shifted k-meshes.", "BoltzTraP2 interpolated the bands from 1,106 k-points that symmetry leaves distinct, and misses further points near the edges by about 1 meV. The crystal's lattice planes lie up to 11.0 Å apart, so each k-point near a band edge was put on a line of 16 across the zone, at right angles to those planes. As a check, the sums were repeated with lines of half as many, and with a Fourier series that is smoother from one line to the next, each time with other random shifts. That changes the given tables of Seebeck coefficients and conductivities by 2% or less, with a coefficient's size taken as at least 86 μV/K and at most 500."]}, "run_times": {"this_property": ["r²SCAN single point, 2 runs (40 atoms): 8 s (32 k-points) and 16 s (140 k-points) on 16 vCPUs (AMD EPYC).", "r²SCAN single point with band energies, 2 runs (40 atoms, 32 k-points): 12 s (bands at 29 k-points) and 22 s (bands at 134 k-points) on 16 vCPUs (AMD EPYC).", "r²SCAN+SOC single point with band energies, 2 runs (40 atoms, 32 k-points): 49 s (bands at 71 k-points) and 80 s (bands at 144 k-points) on 16 vCPUs (AMD EPYC).", "r²SCAN+SOC single point with band energies, 4 runs (40 atoms, 32 k-points): from 2.0 min to 5.7 min (both of those: bands at 234 k-points) on 16 vCPUs (Intel Xeon), summing to 16 min.", "BoltzTraP2, band interpolation and Boltzmann transport, 3 runs (40 atoms, 14 bands): from 28 s (554 irreducible k-points) to 51 s (1,106 irreducible k-points) on 4 vCPUs (AMD EPYC), summing to 2.1 min.", "BoltzTraP2, band interpolation and search for valleys (40 atoms, 14 bands, 175 irreducible k-points): 2 s on 4 vCPUs (Intel Xeon).", "Together these used 5.2 vCPU-hours."]}}